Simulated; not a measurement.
{"formula": "YCu11Ga", "space_group": "C2/m", "property": "relaxed structure and formation energy", "method": {"name": "r²SCAN", "program": "dft", "known_error": "On alloys and other crystals with few anions or none in our tests, it missed measured formation enthalpies by 0.05 eV per atom and volumes by 1.5% on average. Its competing phases and elements may have used any of our builds. Put on one zero, their energies agreed within 0.13 meV per atom in nine of ten, but about one magnetic run in fifty ended in another state."}, "notes": ["A learned potential took the relaxation's first steps, and DFT finished it. No distortion of lower symmetry was looked for, except any that an order of spins or orbitals brings, so the crystal may be unstable against one.", "The hull is built from a list of measured and predicted phases of these elements, in the same method. Most of those were relaxed by a learned potential and then loosely by DFT, which in a few left the potential's cell as it was.", "In our tests the cohesive energies of 22 transition metals missed by 0.4 eV per atom on average, and a compound carries its elements' errors in proportion.", "The states at the Fermi level are averaged over about 0.1 eV.", "A label such as Cu1 counts that element's sites, in the structure's order.", "The formation energy is relative to hcp Y (ferromagnetic in r²SCAN, unlike the real metal; the moments lower that metal by about 40 meV per Y atom), fcc Cu and α-Ga.", "Our list of phases has no other structure of this formula, so none was compared."], "structure": {"cell": {"a": 4.786, "b": 11.853, "c": 6.446, "beta": 111.08}, "sites": [["Y", "2a", 0, 0, 0], ["Cu", "2c", 0, 0, 0.5], ["Cu", "4e", 0.25, 0.25, 0], ["Cu", "8j", 0.1083, 0.3877, 0.2211], ["Cu", "8j", 0.1661, 0.1801, 0.3523], ["Ga", "2d", 0, 0.5, 0.5]], "relaxed_in": "r²SCAN", "before_relaxation": {"source": "a calculated one from the Alexandria database", "space_group": "C2/m", "cell": {"a": 4.847, "b": 11.978, "c": 6.533, "beta": 111.13}, "sites": [["Y", "2a", 0, 0, 0], ["Cu", "2c", 0, 0, 0.5], ["Cu", "4e", 0.25, 0.25, 0], ["Cu", "8j", 0.1075, 0.3884, 0.2198], ["Cu", "8j", 0.1652, 0.1796, 0.3518], ["Ga", "2d", 0, 0.5, 0.5]]}}, "values": {"formation_energy_eV_per_atom": -0.119, "energy_above_hull_meV_per_atom": 29, "cohesive_energy_eV_per_atom": 3.95, "band_gap_eV": 0.0, "states_at_fermi_level_per_eV_per_atom": 0.35, "unenhanced_sommerfeld_coefficient_mJ_per_K2_per_mol_of_atoms": 0.82, "density_g_per_cm3": 8.35, "volume_Å3_per_atom": 13.12, "magnetic_order": "none", "dimensions_of_bonding": 3, "is_polar": false, "nearest_neighbours_Å": {"Cu–Cu": 2.39, "Cu–Ga": 2.39, "Y–Cu": 3.01}, "neighbours": {"Y": "18 Cu at 3.01 to 3.22 Å and 2 Ga at 3.25 Å", "Cu1": "2 Ga at 2.39 Å, 8 Cu (4 at 2.47 and 4 at 2.58 Å) and 2 Y at 3.22 Å [icosahedron]", "Cu2": "10 Cu at 2.39 to 2.58 Å and 2 Y at 3.20 Å [icosahedron]", "Cu3": "9 Cu at 2.42 to 2.69 Å, 1 Ga at 2.44 Å and 2 Y at 3.04 and 3.05 Å [distorted icosahedron]", "Cu4": "11 Cu at 2.43 to 2.91 Å, 1 Ga at 2.63 Å and 1 Y at 3.01 Å", "Ga": "10 Cu (2 at 2.39, 4 at 2.44 and 4 at 2.63 Å) and 2 Y at 3.25 Å [icosahedron]"}, "lowest_mixture_of_other_formulas": [{"formula": "Cu", "share_of_atoms": 0.538}, {"formula": "YCu4Ga", "space_group": "Cmmm", "share_of_atoms": 0.462, "formation_energy_eV_per_atom": -0.321, "structure_is_by_analogy": true}], "energy_above_that_mixture_meV_per_atom": 29}, "notes_on_the_results": {"notes": ["The relaxed crystal is itself among the listed phases, one from Alexandria.", "No lower state came from starting with parallel spins."]}, "run_times": {"relaxation_and_ground_state": ["The learned potential PET-MAD, first guess at the structure, which DFT may not use (13 atoms): 10 s on 4 vCPUs (AMD EPYC).", "r²SCAN single point, 2 runs (13 atoms): 23 s (48 k-points, spin-polarised) and 30 s (240 k-points, light settings) on 4 vCPUs (Intel Xeon).", "r²SCAN single point, 3 runs (13 atoms): from 11 s (240 k-points, spin-polarised, light settings) to 30 s (640 k-points) on 16 vCPUs, summing to 59 s.", "r²SCAN relaxation (13 atoms, 240 k-points, 5 steps): 22 s on 16 vCPUs (Intel Xeon).", "r²SCAN single point with band energies (13 atoms, 324 k-points, bands at 410 k-points): 29 s on 16 vCPUs (Intel Xeon).", "Together these used 34 vCPU-minutes."]}}